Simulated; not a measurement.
{"formula": "C24H40O6", "space_group": "P-1", "property": "refractive index and optical absorption", "method": {"name": "r²SCAN+rVV10 by independent particles, moved to HSE06's gap, without excitons, local fields, phonons or spin–orbit coupling", "program": "dft", "known_error": "In our tests on three crystals of molecules or rare-gas atoms the refractive index was 6 to 9% too high, partly because their relaxed cells are denser than the measured ones."}, "notes": ["The onsets rest on HSE06's gap, which is too narrow in such crystals, and leave out excitons, which lower a real edge and so take back much of that error, or reverse it. In our two tests, that gap lay 0.3 and 0.4 eV above the measured edge of absorption.", "Coordinates of k are in the reciprocal axes of the conventional cell.", "The remaining notes are on the crystal's structure and ground state.", "In a crystal of molecules, the gap in r²SCAN+rVV10 was typically 35 to 45% narrower than by G₀W₀ in our tests."], "values": {"refractive_index_at_long_wavelengths": 1.58, "electronic_permittivity": 2.51, "refractive_index_at_589_nm": 1.6, "refractive_index_at_589_nm_by_polarisation": {"at 25° from a": 1.57, "at 58° from c": 1.59, "at 39° from c": 1.64}, "birefringence_at_long_wavelengths": 0.064, "birefringence_at_589_nm": 0.07, "abbe_number": 57, "onset_of_direct_absorption_at_1_per_μm_eV": 5.89, "onset_above_band_gap_eV": 0.1, "onset_of_direct_absorption_at_10_per_μm_eV": 6.34, "direct_absorption_at_589_nm_per_μm": 0, "efficiency_of_an_ideal_solar_cell_0.5_μm_thick_by_direct_absorption_percent": 0.0}, "structure": {"cell": {"a": 6.842, "b": 8.743, "c": 10.224, "alpha": 97.28, "beta": 98.84, "gamma": 104.47}, "sites": [["C", "2i", -0.0236, 0.2371, 0.1461], ["C", "2i", 0.0476, 0.4915, 0.7473], ["C", "2i", 0.064, 0.33, 0.4005], ["C", "2i", 0.0697, 0.3812, 0.2638], ["C", "2i", 0.1245, 0.2493, 0.0464], ["C", "2i", 0.2709, 0.4194, 0.0874], ["C", "2i", 0.2958, 0.9476, 0.3626], ["C", "2i", 0.2964, 0.4453, 0.2418], ["C", "2i", 0.3912, 0.6187, 0.3107], ["C", "2i", 0.4474, 0.8943, 0.287], ["C", "2i", 0.4652, 0.4424, 0.0344], ["C", "2i", 0.4804, 0.9766, 0.1681], ["H", "2i", 0.0184, 0.612, 0.3331], ["H", "2i", -0.0447, 0.1237, 0.1835], ["H", "2i", 0.0486, 0.4486, 0.8428], ["H", "2i", 0.0458, 0.2273, 0.9415], ["H", "2i", 0.0962, 0.7083, 0.5873], ["H", "2i", 0.1757, 0.7582, 0.9017], ["H", "2i", 0.1461, 0.429, 0.4822], ["H", "2i", 0.1315, 0.2306, 0.4107], ["H", "2i", 0.1492, 0.9299, 0.2945], ["H", "2i", 0.2072, 0.5423, 0.7389], ["H", "2i", 0.214, 0.1626, 0.0565], ["H", "2i", 0.1914, 0.5054, 0.0533], ["H", "2i", 0.269, 0.8807, 0.4442], ["H", "2i", 0.3565, 0.075, 0.4047], ["H", "2i", 0.3351, 0.9501, 0.0967], ["H", "2i", 0.4084, 0.064, 0.8831], ["H", "2i", 0.4072, 0.0913, 0.6449], ["H", "2i", 0.4518, 0.3754, 0.389], ["H", "2i", 0.4474, 0.6436, 0.9468], ["H", "2i", 0.465, 0.8938, 0.7988], ["O", "2i", 0.3664, 0.7232, 0.2307], ["O", "2i", 0.4226, 0.3515, 0.2913], ["O", "2i", 0.4782, 0.6564, 0.428]], "relaxed_in": "r²SCAN+rVV10", "starting_structure": "a measured one from the Crystallography Open Database"}, "ground_state": {"method": "r²SCAN+rVV10", "program": "dft", "energy_above_hull_meV_per_atom": 116, "magnetic_order": "none"}, "notes_on_the_results": {"notes": ["Every transition is moved up by 1.01 eV, which makes the least direct gap 5.89 eV, as in HSE06. The band gap in HSE06 is 5.79 eV, and without phonons nothing is absorbed between the two.", "The transition across r²SCAN+rVV10's least direct gap, at a point near k = (−0.39, 0.12, 0.06), is weak: its Kane energy 2|p|²/m is 0.01 eV, as a mean over polarisations. The first transition at that point whose mean Kane energy is 1 eV or more lies 0.53 eV higher.", "Some polarisation reaches 1 per μm at 5.89 eV, and each has done so by 6.39 eV. But they don't all reach it at once until 6.78 eV.", "Up to 13 eV, the mean ε₂, smoothed by 0.1 eV, has peaks of 2.2 at 6.4 eV and 1.2 at 7.7 eV.", "The remaining notes are on the crystal's structure and ground state.", "Its volume ends 6% smaller than in the measured structure from which it began. The calculation leaves out thermal and zero-point expansion."]}, "run_times": {"this_property": ["HSE06 single point with band energies (70 atoms, 12 k-points, bands at 8 k-points): 24 s on 16 vCPUs (AMD EPYC).", "r²SCAN+rVV10 single point with independent-particle optics (70 atoms, 36 k-points, 238 bands, k·p interpolation between the k-points): 32 s on 16 vCPUs (AMD EPYC).", "r²SCAN+rVV10 single point with independent-particle optics (70 atoms, 36 k-points, 1 k-point for the optics, 106 empty bands): 25 s on 16 vCPUs (AMD EPYC).", "Together these used 22 vCPU-minutes."]}}